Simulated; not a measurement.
{"formula": "FrI2F", "space_group": "P4/mmm", "property": "electric field gradients and quadrupole couplings", "method": {"name": "r²SCAN+rVV10", "program": "dft", "known_error": "In our tests on 74 crystals, 83 quadrupole couplings of various elements lay typically 10% from the measured ones, and within 25% four times in five, though small ones can be far off."}, "notes": ["The gradients are for atoms at rest. Vzz is the tensor's principal value of largest size. A coupling is the size of eQVzz/h, for the isotope's tabulated quadrupole moment Q (Stone, IAEA, INDC(NDS)-0833, 2021).", "Spin–orbit coupling is left out, which can move the gradients at and beside I. In our tests it moved some heavy elements' by next to nothing, and Bi's in Bi₂Se₃ by over half.", "We haven't compared a gradient at Fr with measurement, so the known error doesn't cover it.", "The remaining notes are on the crystal's structure and ground state.", "Nearly all the compounds of Fr from which the hull is built are copies of like elements' compounds, so a missing competing phase is likelier than usual.", "The gap of a halide in r²SCAN+rVV10 is typically 25 to 35% too narrow, by our tests.", "With spin–orbit coupling a gap in r²SCAN+rVV10 is usually too narrow, so it needn't be nearer the real one than the gap without."], "values": {"sites": {"Fr": {"Vzz_1e21_V_per_m2": 13.9, "asymmetry": 0.0}, "I": {"Vzz_1e21_V_per_m2": 129, "asymmetry": 0.0, "Vzz_axis": "along c (along its bonds to F and I)", "isotope": "127I", "quadrupole_coupling_size_MHz": 2153, "highest_NQR_line_MHz": 646}, "F": {"Vzz_1e21_V_per_m2": 7.76, "asymmetry": 0.0}}}, "structure": {"cell": {"a": 4.408, "c": 7.94}, "sites": [["Fr", "1a", 0, 0, 0], ["I", "2h", 0.5, 0.5, 0.3273], ["F", "1c", 0.5, 0.5, 0]], "relaxed_in": "r²SCAN+rVV10", "starting_structure": "a guess, made by putting other elements into another crystal's structure, with its cell estimated from like compounds, by learned potentials and a fit to DFT's volumes"}, "ground_state": {"method": "r²SCAN+rVV10", "program": "dft", "energy_above_hull_meV_per_atom": 22, "magnetic_order": "none"}, "notes_on_the_results": {"notes": ["By Löwdin's projections, I's p orbital along the axis of Vzz holds 1.09 electrons, and the two across it 1.97 each on average. These counts move charge from anions to cations, so they compare only between sites with like neighbours, and to about 0.03 electron. In our tests such counts followed large changes of a gradient, but not always those of about 10%."]}, "run_times": {"this_property": ["r²SCAN+rVV10 single point with electric field gradients (4 atoms, 294 k-points): 8 s on 4 vCPUs (AMD EPYC).", "r²SCAN+rVV10 single point (4 atoms, 294 k-points): 14 s on 4 vCPUs (Intel Xeon).", "Together these used 88 vCPU-seconds."]}}